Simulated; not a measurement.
{"formula": "K3NaTh2O6", "space_group": "C2/c", "property": "point defect", "of": {"defect": "O vacancy", "site": ["O", "8f", 0.151, 0.2671, 0.6521]}, "method": {"name": "HSE06 supercell at one k-point, with the atoms held where r²SCAN left them after a search in PBEsol, and corrected for its size", "program": "VASP 6.6.1, with our DFT code for the band gap and the permittivities, and pydefect 0.10.1 for the correction", "known_error": "Seven anion vacancies' levels were 0.5 eV from measured ones on average."}, "notes": ["The remaining notes are on the crystal's structure and ground state.", "The gap in r²SCAN is typically 20 to 30% too narrow, by our tests.", "With spin–orbit coupling a gap in r²SCAN is usually too narrow, so it needn't be nearer the real one than the gap without."], "caution": "Some of these results are doubtful; see the notes after them.", "structure": {"cell": {"a": 6.292, "b": 10.904, "c": 12.613, "beta": 99.54}, "sites": [["K", "4c", 0.25, 0.25, 0], ["K", "8f", 0.2326, 0.0776, 0.4998], ["Na", "4e", 0, 0.9164, 0.25], ["Th", "4e", 0, 0.2506, 0.25], ["Th", "4e", 0, 0.5833, 0.25], ["O", "8f", 0.0991, 0.4166, 0.1517], ["O", "8f", 0.151, 0.2671, 0.6521], ["O", "8f", 0.1503, 0.0995, 0.1527]], "relaxed_in": "r²SCAN", "starting_structure": "a measured one from the Crystallography Open Database"}, "values": {"host_band_gap_eV": 5.26, "stable_charges": [2, 1, 0], "further_charges_may_be_stable": true, "transition_levels": [{"charges": "+2/+1", "above_valence_band_eV": 2.45, "below_conduction_band_eV": 2.82}, {"charges": "+1/0", "above_valence_band_eV": 4.01, "below_conduction_band_eV": 1.25}]}, "ground_state": {"method": "r²SCAN", "program": "our DFT code", "energy_above_hull_meV_per_atom": 3, "magnetic_order": "none"}, "notes_on_the_results": {"notes": ["Charges from +2 to 0 were calculated, in a supercell of 72 atoms whose images lie 10.9 Å apart. There, at one mean-value k-point, away from Γ, VASP relaxed eight defect structures with PBEsol, and then, with r²SCAN, the best at each charge that the defect held. A relaxation stops, often at its first step in the second functional, once it is predicted to gain under 4 meV more in the first or 8 meV in the second, and that gain is counted. One that runs out of steps may have up to 50 meV left. The size correction (after Kumagai and Oba) uses a static permittivity of 8.9 to 14.8 by axis. Of three sites it is on the one that is lowest at a charge of +2, by 0.02 and 0.21 eV in PBEsol. Its other charges were started only there, and on another site its levels may differ.", "VASP then ran HSE06 on three of the defect's structures and on the perfect cell, with the atoms held. Those are the states that were stable in r²SCAN or might become so, and the hybrid hasn't tested any other charge. The valence-band top is the perfect cell's highest level, moved by r²SCAN's step from its k-point to the true top, and the gap of 5.3 eV is HSE06's by our DFT code. These values leave out spin–orbit coupling, which narrows the ground state's gap by 0.22 eV.", "As the Fermi level rises through the gap, the defect's charge goes from +2 to +1, then 0. (+2/+1) lies 2.45 eV above the valence-band top and 2.82 eV below the conduction-band bottom. (+1/0) lies 4.01 eV above the valence-band top and 1.25 eV below the conduction-band bottom. No negative state was found to be stable in the gap.", "Counting from the valence-band top, the study from r²SCAN's energies, in the same gap, has (+2/+1) at 2.41 eV; (+1/0) at 4.08 eV.", "At a charge of +2, its 2 nearest Th (at first 2.34 Å away) move about 0.2 Å outwards, its nearest Na (at first 2.61 Å away) moves about 0.25 Å outwards, and its nearest K (at first 2.75 Å away) moves about 0.15 Å outwards. At a charge of +1, with one unpaired electron and 78% of the atoms' spin on two Th and three K, its 2 nearest Th (at first 2.34 Å away) move about 0.1 Å outwards, its nearest Na (at first 2.61 Å away) moves about 0.15 Å outwards, and its nearest K (at first 2.75 Å away) moves about 0.05 Å outwards. At a charge of 0, its 2 nearest Th (at first 2.34 Å away) move about 0.1 Å outwards, its nearest Na (at first 2.61 Å away) moves about 0.05 Å outwards, and its nearest K (at first 2.75 Å away) moves about 0.05 Å outwards.", "No run was made at a negative charge, since the search stops where PBEsol shows no level of the defect's own for more electrons, so such a state isn't ruled out.", "HSE06 often makes so wide a gap too narrow, by a few tenths of an eV or, in the widest, by over 2 eV, so levels may lie further from one edge or both than is given, and one just inside the true gap may be missed."]}, "run_times": {"this_property": ["Our DFT code, r²SCAN single point (24 atoms, 30 k-points): 11 s on 4 vCPUs (AMD EPYC).", "Our DFT code, HSE06 single point with band energies (24 atoms, 12 k-points, bands at 1 k-point): 1.8 min on 16 vCPUs (Intel Xeon).", "Our DFT code, r²SCAN single point with band energies (24 atoms, 50 k-points, bands at 4 k-points): 15 s on 16 vCPUs (Intel Xeon).", "Our DFT code, r²SCAN DFPT Γ-point phonons, permittivity and Born charges with their ground state (24 atoms, 30 k-points, further k-points of its own for the field's response): 64 s on 16 vCPUs (AMD EPYC).", "pydefect, finite-size charge corrections, 10 runs: 2 to 7 s each on 4 vCPUs, summing to 33 s.", "Its runs, timed or not, include those on the perfect crystal, and the semilocal search for the defect's structures."]}}